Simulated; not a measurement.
{"formula": "ZnGeAsP", "space_group": "Cc", "property": "point defect", "of": {"defect": "As on P's site"}, "method": {"name": "HSE06 supercell at one k-point, with the atoms held where r²SCAN left them after a search in PBEsol, and corrected for its size", "program": "VASP 6.6.1, with our DFT code for the band gap and the permittivities, and pydefect 0.10.1 for the correction"}, "notes": ["Charges from +2 to −2 were calculated, in a supercell of 48 atoms whose images lie 10.3 Å apart. There, at one mean-value k-point, away from Γ, VASP relaxed 17 defect structures with PBEsol, and then, with r²SCAN, the best at each charge that the defect held. A relaxation stops, often at its first step in the second functional, once it is predicted to gain under 4 meV more in the first or 8 meV in the second, and that gain is counted. One that runs out of steps may have up to 50 meV left. The size correction (after Kumagai and Oba) uses a static permittivity of 13.3 to 13.7 by axis.", "VASP then ran HSE06 on one of the defect's structures and on the perfect cell, with the atoms held. Those are the states that were stable in r²SCAN or might become so, and the hybrid hasn't tested any other charge. The valence-band top is the perfect cell's highest level, moved by r²SCAN's step from its k-point to the true top, and the gap of 1.6 eV is HSE06's by our DFT code.", "An electron that might trap itself beside it wasn't sought. Only the nearest neighbours are listed, so longer bonds may be left out.", "The remaining notes are on the crystal's structure and ground state.", "The gap in r²SCAN is typically 20 to 30% too narrow, by our tests."], "structure": {"cell": {"a": 7.87, "b": 7.863, "c": 6.72, "beta": 125.5}, "sites": [["Zn", "4a", 0, 0.1345, 0], ["Ge", "4a", 0.0136, 0.3798, 0.5001], ["As", "4a", 0.1341, 0.1245, 0.7501], ["P", "4a", 0.1317, 0.3781, 0.2505]], "relaxed_in": "r²SCAN", "starting_structure": "a calculated one from the Open Quantum Materials Database"}, "values": {"host_band_gap_eV": 1.61, "stable_charges": [0], "transition_levels": []}, "ground_state": {"method": "r²SCAN", "program": "our DFT code", "energy_above_hull_meV_per_atom": 3, "magnetic_order": "none"}, "notes_on_the_results": {"notes": ["The defect is neutral at every Fermi level, with no level found in the gap. No positive state was found to be stable in the gap. No negative state was found to be stable in the gap.", "Counting from the valence-band top, the study from r²SCAN's energies, in the same gap, has no level in the gap.", "At a charge of 0, it has 2 Ge at 2.42 Å and 2 Zn at 2.43 Å, where P had 2 Ge at 2.34 Å and 2 Zn at 2.36 Å."], "on_the_method": {"known_error": "This sort of defect wasn't checked systematically, but donors' levels deeper than 0.1 eV were 0.3 eV from measured ones on average, and anion vacancies' 0.5 eV."}}, "run_times": {"this_property": ["Our DFT code, r²SCAN single point (8 atoms, 60 k-points): 8 s on 4 vCPUs (AMD EPYC).", "Our DFT code, HSE06 single point with band energies (8 atoms, 100 k-points, bands at 3 k-points): 98 s on 16 vCPUs (AMD EPYC).", "Our DFT code, r²SCAN single point with band energies (8 atoms, 128 k-points, bands at 4 k-points): 13 s on 4 vCPUs (AMD EPYC).", "Our DFT code, r²SCAN DFPT Γ-point phonons, permittivity and Born charges with their ground state (8 atoms, 128 k-points, 432-point k-mesh for the density and further k-points of its own for the field's response): 1.7 min on 16 vCPUs (AMD EPYC).", "pydefect, finite-size charge corrections, 14 runs: 2 to 3 s each on 4 vCPUs (AMD EPYC), summing to 29 s.", "Its runs, timed or not, include those on the perfect crystal, and the semilocal search for the defect's structures."]}}